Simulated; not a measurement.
{"formula": "FePd4Cu3", "space_group": "C2/m", "property": "orbital make-up of the electronic states", "method": {"name": "r²SCAN, with Löwdin's projections of the states", "program": "our DFT code", "known_error": "In our tests on 61 crystals, our DFT code and VASP agreed within 0.05 eV on a centre and 1 point on a share nine times in ten, but another choice of orbitals often changes a share by 10 to 60% of itself, and typically moves a centre by 0.1 eV, or by 0.3 for an early metal's d and 0.7 for a metal's p."}, "notes": ["Our DFT code projects the states on free atoms' orbitals, made orthogonal by Löwdin's method, and our own script averages over energy, so counts and shares are approximate.", "A shell's centre is the mean energy of the middle 80% of its filled states, over all its element's atoms, and its marks are the means around their 10% and 90% points. Its count includes its share of the bonds, so a formally empty shell has one too.", "Energies are from the Fermi level, and states are counted down to −12 eV. A shell may have gaps between its marks, so its centre is a mean and needn't be a level. Weight in a distant band can pull a mark far out, and the centre too.", "Densities of states are of both spins, and are converged to about 5%, except beside narrow peaks and in dips. Those at the Fermi level are averaged over about 0.1 eV, so beside a steep edge they take in its tail.", "The rest of the states lies in shells that aren't named, such as most elements' outer s, or in no orbital, as between the atoms. Most metals' empty p shells aren't projected on, so their neighbours' counts and shares take in part of that weight.", "The remaining notes are on the crystal's structure and ground state.", "r²SCAN puts the magnetic metals Cr, Fe and Co too low in energy beside many of their compounds, so one that has been made can seem unstable, most of all where that element is among its competing phases.", "r²SCAN can give a metal moments that are too large, or that the real one lacks, and can choose the wrong order."], "values": {"filled_shells": {"Fe 3d": {"electrons_per_atom": 6.4, "centre_eV": -3.74, "lower_mark_eV": -5.4, "upper_mark_eV": -1.0}, "Pd 4d": {"electrons_per_atom": 9.4, "centre_eV": -3.05, "lower_mark_eV": -5.1, "upper_mark_eV": -1.0}, "Cu 3d": {"electrons_per_atom": 9.8, "centre_eV": -2.48, "lower_mark_eV": -4.0, "upper_mark_eV": -1.2}}, "states_at_the_fermi_level_per_eV_per_atom": 0.45, "mean_states_per_eV_per_atom_in_ranges_from_the_fermi_level": {"−1.5 to 0 eV": 1.19, "−0.3 to 0 eV": 0.51, "0 to 0.3 eV": 0.52, "0 to 1.5 eV": 0.54}, "shares_at_the_fermi_level_percent": {"Pd 4d": 39, "Fe 3d": 24, "Cu 3d": 9, "the rest": 28}, "states_at_the_fermi_level_per_eV_per_atom_of_its_element": {"Fe 3d": 0.89, "Pd 4d": 0.36, "Cu 3d": 0.11}}, "structure": {"cell": {"a": 17.411, "b": 2.717, "c": 4.748, "beta": 105.28}, "sites": [["Fe", "2a", 0, 0, 0], ["Pd", "4i", 0.1239, 0, 0.7955], ["Pd", "4i", 0.3757, 0, 0.7032], ["Cu", "2d", 0, 0.5, 0.5], ["Cu", "4i", 0.25, 0, 0.2479]], "relaxed_in": "r²SCAN", "starting_structure": "a calculated one from the Alexandria database"}, "ground_state": {"method": "r²SCAN", "program": "our DFT code", "energy_above_hull_meV_per_atom": 96, "magnetic_order": "ferromagnetic"}, "notes_on_the_results": {"notes": ["Within 1.5 eV of the Fermi level the density of states, per eV and atom and averaged over about 0.1 eV, is highest (2.25) at the lower end of that range. Within 1.5 eV of the Fermi level it is lowest (0.34) at +1.45 eV.", "The remaining notes are on the crystal's structure and ground state.", "The crystal lies 96 meV per atom above another structure of this formula, one from Alexandria in space group P4/mmm."]}, "run_times": {"this_property": ["Our DFT code, r²SCAN single point with density of states (8 atoms, 1,352 k-points, 8,064-point k-mesh for the density of states, spin-polarised): 7.0 min on 16 vCPUs (Intel Xeon)."]}}